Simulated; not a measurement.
{"formula": "C20H10BN3S4F2", "space_group": "P-1", "property": "a calculation that gave no result", "of": {"calculation": "the study of doping limits"}, "method": {"name": "the study of doping limits, for the crystal as relaxed in r²SCAN+rVV10", "program": "VASP 6.6.1"}, "caution": "The crystal's structure or ground state is in some doubt; see the notes after the results.", "structure": {"cell": {"a": 7.409, "b": 11.928, "c": 11.904, "alpha": 64.96, "beta": 84.01, "gamma": 77.34}, "sites": [["C", "2i", 0.049, 0.4396, 0.2525], ["C", "2i", 0.0779, 0.3853, 0.1658], ["C", "2i", 0.1231, 0.293, 0.0117], ["C", "2i", 0.2055, 0.4762, 0.2662], ["C", "2i", 0.2123, 0.9823, 0.7259], ["C", "2i", 0.2243, 0.1115, 0.6675], ["C", "2i", 0.2325, 0.5267, 0.3531], ["C", "2i", 0.2409, 0.3395, 0.5668], ["C", "2i", 0.2458, 0.4682, 0.4829], ["C", "2i", 0.2586, 0.9805, 0.2328], ["C", "2i", 0.2553, 0.3805, 0.1131], ["C", "2i", 0.2627, 0.931, 0.8476], ["C", "2i", 0.2793, 0.6564, 0.4268], ["C", "2i", 0.2842, 0.0379, 0.3081], ["C", "2i", 0.2887, 0.7834, 0.4037], ["C", "2i", 0.2813, 0.328, 0.0245], ["C", "2i", 0.2809, 0.1565, 0.7462], ["C", "2i", 0.2877, 0.2857, 0.69], ["C", "2i", 0.3149, 0.9636, 0.4339], ["C", "2i", 0.3161, 0.835, 0.4837], ["H", "2i", 0.0777, 0.5492, 0.6955], ["H", "2i", 0.0991, 0.2519, 0.9507], ["H", "2i", 0.1664, 0.9295, 0.6833], ["H", "2i", 0.2341, 0.0318, 0.1343], ["H", "2i", 0.2686, 0.8353, 0.9155], ["H", "2i", 0.2817, 0.1383, 0.2683], ["H", "2i", 0.3286, 0.3388, 0.7342], ["H", "2i", 0.3384, 0.0067, 0.4935], ["H", "2i", 0.34, 0.7749, 0.5811], ["H", "2i", 0.4074, 0.3165, 0.9728], ["B", "2i", 0.2491, 0.7742, 0.205], ["N", "2i", 0.2558, 0.6471, 0.3195], ["N", "2i", 0.2621, 0.8568, 0.2806], ["N", "2i", 0.2751, 0.5518, 0.5272], ["S", "2i", 0.0567, 0.6759, 0.8946], ["S", "2i", 0.1838, 0.2305, 0.5207], ["S", "2i", 0.324, 0.0375, 0.8917], ["S", "2i", 0.3892, 0.4442, 0.1715], ["F", "2i", 0.0902, 0.8173, 0.1383], ["F", "2i", 0.403, 0.7764, 0.1278]], "relaxed_in": "r²SCAN+rVV10", "starting_structure": "a measured one from the Crystallography Open Database"}, "ground_state": {"method": "r²SCAN+rVV10", "program": "our DFT code", "energy_above_hull_meV_per_atom": 246, "magnetic_order": "none"}, "notes_on_the_results": {"notes": ["It was stopped before it finished.", "The remaining notes are on the crystal's structure and ground state.", "In our tests on crystals of molecules, so narrow a gap in r²SCAN+rVV10 was typically 25 to 40% narrower than HSE06's, which may itself be too narrow."]}, "run_times": {"this_calculation": ["Our DFT code, r²SCAN single point, 2 runs (80 atoms): 18 s (45 k-points) and 25 s (12 k-points) on 16 vCPUs.", "Our DFT code, r²SCAN single point with band energies, 3 runs (80 atoms): from 16 s (24 k-points, bands at 4 k-points) to 48 s (12 k-points, bands at 45 k-points) on 16 vCPUs, summing to 1.7 min.", "Our DFT code, HSE06 single point with band energies (80 atoms, 8 k-points, bands at 2 k-points): 6.6 min on 32 vCPUs (Intel Xeon).", "Our DFT code, r²SCAN DFPT Γ-point phonons, permittivity and Born charges with their ground state (80 atoms, 24 k-points, further k-points of its own for the field's response): 16 min on 16 vCPUs (Intel Xeon).", "pydefect, finite-size charge corrections, 643 runs: 2 to 5 s each on 4 vCPUs, summing to 28 min."]}}